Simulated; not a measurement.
{"formula": "Ba2Cu3O4F2", "space_group": "I4/mmm", "property": "lattice thermal conductivity", "of": {"temperature_K": 300}, "method": {"name": "the phonons' Boltzmann equation with three-phonon, four-phonon and isotope scattering but none by spins, and wave-like tunnelling between branches, on forces from r²SCAN", "program": "The DFT code, phono3py 4.13 and FourPhonon 1.3, with our own scripts for the force constants", "known_error": "In our test of r²SCAN near 300 K on 7 crystals with such strongly damped phonons, it was typically a factor of 1.4 from the measured value, and mostly too low. None of those was a metal or a magnet, or held hydrogen."}, "notes": ["The crystal is taken as perfectly ordered, and any mixing of its elements on one kind of site, as in a solid solution, would usually lower the conductivity, and greatly if their masses differ widely.", "The conductivity is a mean over directions, for the perfect lattice as it is at 0 K, whether or not that survives to this temperature.", "The force constants were fitted to the forces in 80 randomly displaced supercells, without the long-range forces of Born charges, for which the crystal's gap in r²SCAN is too narrow.", "The strongest bonds set the cubic forces' share, which says little of a loosely held atom.", "The carriers' medians are weighted by the heat that each mode carries, and that of the free path needn't be the product of the other two. These medians follow whichever modes still carry the heat, so more scattering can raise them.", "The carriers' speed along a direction is only its part that way, and the figures that name no direction are of the mean.", "Branches are counted from the lowest at each wavevector.", "The phonons' mesh has 810 wavevectors, and a listed mode's share of the heat is that of all its equivalent wavevectors together. The modes nearest Γ also stand for the longer waves that the mesh misses, so their shares, and those of the lowest frequencies, depend on the mesh. The four-phonon rates are sampled at random, so the lifetime and share of a mode that is scattered mostly that way can be far off.", "Tunnelling between branches is in the conductivity, and is left out of the shares of the heat and of the medians.", "An element's sites are numbered in the order in which the structure lists them.", "The heat capacity and the diffusivity too are the vibrations' alone.", "Wavevectors q are in the reciprocal axes of the conventional cell.", "The remaining notes are on the crystal's structure and ground state.", "r²SCAN can choose the wrong magnetic order, or give one to a crystal that really has none."], "caution": "Some of these results are doubtful; see the notes after them.", "values": {"conductivity_W_per_m_K": 2.1, "conductivity_by_axis_W_per_m_K": {"a": 2.7, "b": 2.7, "c": 0.93}, "isotopically_pure_conductivity_W_per_m_K": 2.1, "conductivity_in_100_nm_grains_W_per_m_K": 2.0, "conductivity_by_axis_within_one_100_nm_grain_W_per_m_K": {"a": 2.5, "b": 2.5, "c": 0.83}, "frequency_below_which_heat_is_carried_in_100_nm_grains_cm-1": {"50%": 138, "90%": 452}, "percent_of_heat_by_the_lowest_three_branches_in_100_nm_grains": 40, "lattice_thermal_diffusivity_mm2_per_s": 0.87, "isochoric_heat_capacity_MJ_per_m3_K": 2.44, "heat_carriers": {"median_free_path_nm": 2.5, "median_speed_km_per_s": 2.5, "median_lifetime_ps": 1.2, "percent_of_heat_capacity_that_carries_half_the_heat": 6.6}, "heat_carriers_along_the_best_direction": {"median_speed_km_per_s": 2.1, "median_lifetime_ps": 1.0, "percent_of_heat_capacity_that_carries_half_the_heat": 4.1}, "heat_carriers_along_the_worst_direction": {"median_speed_km_per_s": 1.4, "median_lifetime_ps": 3.4, "percent_of_heat_capacity_that_carries_half_the_heat": 0.71}, "frequency_below_which_heat_is_carried_cm-1": {"50%": 111, "90%": 432}, "percent_of_heat_by_frequency_cm-1": {"0 to 100": 49, "100 to 200": 17, "200 to 300": 20, "300 to 400": 4, "400 to 500": 4, "500 to 600": 7}, "percent_of_heat_by_branch": {"1": 12, "2": 17, "3": 15, "4": 2, "5": 3, "6": 1, "7 to 33": 51}, "modes_that_carry_the_most_heat": [{"branch": 3, "at": "q = (1/9, 0, 1/5)", "equivalent_wavevectors": 8, "frequency_cm-1": 43, "speed_km_per_s": 5.2, "lifetime_ps": 4.4, "percent_of_heat": 2.8}, {"branch": 3, "at": "q = (1/9, 0, 0)", "equivalent_wavevectors": 4, "frequency_cm-1": 42, "speed_km_per_s": 5.5, "lifetime_ps": 5.6, "percent_of_heat": 2.4}, {"branch": 2, "at": "q = (1/9, 0, 1/5)", "equivalent_wavevectors": 8, "frequency_cm-1": 23, "speed_km_per_s": 3.0, "lifetime_ps": 11, "percent_of_heat": 2.2}, {"branch": 2, "at": "q = (1/9, 0, 0)", "equivalent_wavevectors": 4, "frequency_cm-1": 21, "speed_km_per_s": 3.2, "lifetime_ps": 15, "percent_of_heat": 2.2}, {"branch": 1, "at": "q = (1/9, 0, 1/5)", "equivalent_wavevectors": 8, "frequency_cm-1": 16, "speed_km_per_s": 1.7, "lifetime_ps": 18, "percent_of_heat": 1.2}, {"branch": 3, "at": "q = (1/9, 1/9, 1/5)", "equivalent_wavevectors": 8, "frequency_cm-1": 57, "speed_km_per_s": 4.8, "lifetime_ps": 2.5, "percent_of_heat": 1.2}, {"branch": 2, "at": "q = (1/9, 1/9, 1/5)", "equivalent_wavevectors": 8, "frequency_cm-1": 34, "speed_km_per_s": 3.0, "lifetime_ps": 6.2, "percent_of_heat": 1.2}, {"branch": 3, "at": "q = (1/9, 0, 2/5)", "equivalent_wavevectors": 8, "frequency_cm-1": 48, "speed_km_per_s": 4.5, "lifetime_ps": 3.0, "percent_of_heat": 1.1}], "heat_capacity_weighted_anharmonic_linewidth_percent_of_frequency": 6.3, "cubic_forces_at_classical_thermal_displacements_percent_of_harmonic": 21, "four_phonon_percent_of_heat_carrying_phonons_scattering": 16, "tunnelling_percent_of_conductivity": 20}, "structure": {"cell": {"a": 5.458, "c": 10.837}, "sites": [["Ba", "4e", 0, 0, 0.3186], ["Cu", "2a", 0, 0, 0], ["Cu", "4c", 0, 0.5, 0], ["O", "8h", 0.2477, 0.2477, 0], ["F", "4d", 0, 0.5, 0.25]], "relaxed_in": "r²SCAN", "starting_structure": "a calculated one from the Open Quantum Materials Database"}, "ground_state": {"method": "r²SCAN", "program": "dft", "energy_above_hull_meV_per_atom": 39, "magnetic_order": "ferrimagnetic", "kind_of_order_is_decided_in_this_method": false}, "notes_on_the_results": {"notes": ["The forces are those of the ferrimagnetic state that was calculated, at 0 K. Its spins then have less symmetry than the crystal, so the fit averages the force constants over their domains, and misses the harmonic forces by 4.2%. Heat that the spins carry is left out, and so is their scattering of phonons. That scattering would lower the lattice's part, above all where the spins are disordered. In our test at 300 K, MnF₂, MnO and MnTe, and NiO and Fe₂O₃ with a U, came out at 0.7 to 1.4 times their measured conductivities, but Cr₂O₃ at 3.4 times.", "The conductivity would be 18% higher without four-phonon scattering, and 1% lower in the relaxation-time approximation.", "Our own correction for the longest sound waves, which phono3py's mesh samples poorly, gives 6% of the conductivity.", "The grains' walls are taken to scatter every phonon. The conductivity in grains includes 0.42 W/(m K) of tunnelling, which was calculated again with the walls' scattering added to the modes' widths. The values by axis within one grain include tunnelling.", "Tunnelling isn't calculated again for the mean values without four-phonon scattering and with one isotope of each element, but is held at 0.42 W/(m K).", "By the fitted force constants, the lowest optical mode at Γ is 98 cm⁻¹, moving the atoms mostly perpendicular to c, with 43% of its kinetic energy on Cu (25% on Cu2 and 18% on Cu1), 41% on Ba and 13% on O; and the lowest mode of the waves that double the cell, at q = (1/2, 1/2, 0), is 41 cm⁻¹, with 72% of its kinetic energy on Ba and 21% on Cu (21% on Cu2). A mode can be low because its atoms are heavy, so these shares needn't show which atom is held most loosely.", "At 300 K its phonons are strongly damped. Heat then also shifts their frequencies, which is left out, and can change the value by a third or more.", "A separate calculation of its harmonic spectrum, by frozen waves, found no imaginary mode at its own wavevectors.", "The remaining notes are on the crystal's structure and ground state.", "The magnetic order is undecided, since the lowest states are too close to rank with confidence.", "Without a U, the gap in r²SCAN of a compound with moments on an open d shell can be several times too narrow."]}, "run_times": {"this_property": ["Drawing of randomly displaced supercells: 2 s on 4 vCPUs (AMD EPYC).", "r²SCAN single point, 84 runs (spin-polarised): from 20 s (33 atoms, 32 k-points) to 2.3 min (55 atoms, 72 k-points) on 16 vCPUs, summing to 67 min.", "phono3py and FourPhonon, phonon Boltzmann transport with three-phonon scattering and randomly sampled four-phonon processes, after a fit of force constants to given forces (11 atoms, 810 three-phonon q-points): 3.6 min on 16 vCPUs (AMD EPYC).", "Together these used 19 vCPU-hours."]}}